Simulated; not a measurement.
{"formula": "Fe2VSn", "space_group": "Fm-3m", "property": "relaxed structure and ground state", "method": {"name": "r²SCAN0", "program": "dft", "in_general": "The crystal is relaxed with density functional theory in a plane-wave PAW code, using r²SCAN0, a hybrid of r²SCAN with a quarter of exact exchange, with spin. DFT starts from a learned potential's guess (PET-MAD or PET-OMat) where that lies near the starting structure, and from the starting structure too where the guess goes far. A few collinear magnetic orders are tried wherever a moment survives, and the relaxation keeps the starting symmetry unless such an order lowers it. All this is at 0 K, for perfectly ordered crystals, without zero-point energy, spin–orbit coupling, a Hubbard U or long-range dispersion forces. Here r²SCAN relaxes each crystal first and searches its magnetic orders. r²SCAN0 then relaxes it again on a coarser k-mesh, and its energy is corrected to the usual mesh by the change that r²SCAN shows between the two. In HSE06, where we tested it, that leaves an error of about 2 meV per atom in an insulator, and up to 20 in a metal. Where both functionals give a crystal no moments and a gap of over 0.15 eV, and r²SCAN shows that the coarser mesh displaces its structure, that is corrected in the same way.", "caveats": ["In a magnetic alloy or element, r²SCAN0 has several states of the d orbitals, and one of lower symmetry may lie below this one. In our tests in HSE06 one did in four of eight such metals, by 0.04 to 0.21 eV per atom."]}, "notes": ["In a magnetic alloy or element, r²SCAN0 has several states of the d orbitals, and one of lower symmetry may lie below this one. In our tests in HSE06 one did in four of eight such metals, by 0.04 to 0.21 eV per atom.", "r²SCAN0 began from r²SCAN's result, and ran on a coarser k-mesh. Its energy is corrected to the usual mesh by the change that r²SCAN shows between the two, which in a metal leaves it uncertain by 5 to 20 meV per atom."], "structure": {"cell": {"a": 6.249}, "sites": [["Fe", "8c", 0.25, 0.25, 0.25], ["V", "4a", 0, 0, 0], ["Sn", "4b", 0.5, 0.5, 0.5]], "relaxed_in": "r²SCAN0", "starting_structure": "a measured one from the Crystallography Open Database", "before_relaxation": {"space_group": "Fm-3m", "cell": {"a": 5.959}, "sites": [["Fe", "8c", 0.25, 0.25, 0.25], ["V", "4a", 0, 0, 0], ["Sn", "4b", 0.5, 0.5, 0.5]]}}, "values": {"volume_Å3_per_atom": 15.25, "density_g_per_cm3": 7.66, "formation_energy_eV_per_atom": 0.076, "band_gap_eV": 0.0, "magnetic_order": "ferrimagnetic", "net_spin_moment_μB_per_formula_unit": 3.46, "largest_atomic_spin_moment_μB": 3.19}, "measured": ["Measured at an unlisted temperature: a = 5.959 Å (Buschow et al., Journal of Magnetism and Magnetic Materials 38, 1, 1983; COD 1523356). The relaxed volume is 15.3% larger."], "notes_on_the_results": {"notes": ["Relaxed Fe₂VSn: space group Fm-3m, 4 atoms in the primitive cell, 15.25 Å³ per atom, 7.66 g/cm³", "Neighbours: Fe has 4 Sn at 2.71 Å, 4 V at 2.71 Å and 6 Fe at 3.12 Å. V has 8 Fe at 2.71 Å and 6 Sn at 3.12 Å. Sn has 8 Fe at 2.71 Å and 6 V at 3.12 Å.", "Formation energy: 0.076 eV per atom, from ferromagnetic bcc Fe (space group Im-3m), bcc V (space group Im-3m, ferromagnetic in the lowest state that our search found in r²SCAN0, unlike the real metal) and grey Sn (space group Fd-3m).", "Magnetism: ferrimagnetic, with a net moment of 3.46 μB per formula unit (μ₀M = 0.661 T). Spins are opposed in all of the Fe–V pairs at 2.71 Å and in none of the Fe–Fe pairs at 3.12 Å. The moments within atomic spheres, whose radii are about 0.4 of each atom's shortest bond and so grow with it, are Fe 3.19, V −2.34, Sn 0.03 μB. r²SCAN gives smaller moments or none. These came from a start with parallel high spins in r²SCAN0. Opposed spins of that size weren't tried, so they may lie lower.", "r²SCAN had relaxed the crystal to 13.75 Å³ per atom.", "Band gap (r²SCAN0): none, so it is a metal."]}, "run_times": {"this_calculation": ["r²SCAN single point, 2 runs (spin-polarised): 8 s (4 atoms, 6×6×6 k-mesh) and 10 s (8 atoms, 256 k-points, light settings) on 4 vCPUs.", "r²SCAN relaxation (4 atoms, 9×9×9 k-mesh, spin-polarised, 5 steps): 6 s on 4 vCPUs (AMD EPYC).", "r²SCAN relaxation, 3 runs (spin-polarised): from 8 s (4 atoms, 16×16×16 k-mesh, 5 steps) to 10 s (8 atoms, 360 k-points, 5 steps) on 16 vCPUs, summing to 27 s.", "r²SCAN single point, 14 runs: from 4 s (4 atoms, 8×8×8 k-mesh, spin-polarised, light settings) to 29 s (8 atoms, 768 k-points, spin-polarised) on 4 vCPUs, summing to 2.4 min.", "r²SCAN0 single point, 4 runs (spin-polarised): from 1.9 min (4 atoms, 432 k-points) to 13 min (8 atoms, 216 k-points) on 16 vCPUs (AMD EPYC), summing to 27 min.", "r²SCAN0 relaxation, 2 runs (spin-polarised): 5.6 min (4 atoms, 432 k-points, 6 steps) and 23 min (8 atoms, 216 k-points, 4 steps) on 16 vCPUs (AMD EPYC).", "Together these used 15 vCPU-hours."]}}